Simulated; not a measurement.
{"film": "Rh", "face": "Rh(211)", "precursor": "Rh(C2H4)2(acac)", "co_reactants": ["HCOOH"], "abbreviations": {"Hacac": "acetylacetone (enol), C5H8O2", "acac": "acetylacetonate, C5H7O2"}, "about": "A calculated cycle of thermal atomic layer deposition (ALD), in growth on one face of the film itself, so it says nothing of nucleation on another material. Its values are calculated, and use a measurement only where they say so. The precursor and the process may never have been tried, and volatility wasn't calculated. * marks an adsorbed species, (g) a gas and (s) a solid. Formulas show which atoms are joined, and no multiple bonds.", "caveat": "In rev-vdW-DF2's tests of this slab with Cl, CO and an adatom, a finer k-mesh than the energies' moved an energy of adsorption by up to 0.02 eV (1.3%), a wider cell (where the site was the same) by 0.006 eV (0.4%), and more held layers by 0.03 eV (1.7%), where the percentages are of those energies' mean size. The clean slab has no moment in rev-vdW-DF2, but r²SCAN+rVV10 has a magnetic state that is 2 meV an atom lower, which isn't used.", "series": ["Thermal ALD on Rh(211) with HCOOH, in which the metal's precursor changes", "Thermal ALD on Rh(211) from Rh(C2H4)2(acac), in which the co-reactant changes", "Thermal ALD from Rh(C2H4)2(acac) and HCOOH, in which the film or its face changes"], "conditions": "Rh(C2H4)2(acac) at 10 Pa for 2 s, then HCOOH at 100 Pa for 10 s, each followed by 5 s in vacuum.", "method": {"slab": "The slab was cut from the crystal at rev-vdW-DF2's lattice (a = 3.811 Å), and is 8.4 Å thick, with its lowest 50% of atoms held. It has (111) terraces three atoms wide, between (100) steps.", "dft": "Plane-wave PAW DFT in our DFT code. Each adsorbed fragment and each step was calculated alone on a slab about 11 to 14 Å wide. Learned potentials proposed poses and paths, and rev-vdW-DF2 gave the structures and the adsorbates' harmonic vibrations. r²SCAN+rVV10, optB88-vdW and RPBE are single points on those. optB88-vdW is close kin to rev-vdW-DF2, so their agreement shows little. RPBE has no dispersion, and can leave a molecule unbound on those structures, which acts as a false barrier to its landing, so its kinetics means little for bulky precursors.", "network": "The steps were listed by rule: the loss of each ligand, the scissions of small fragments, chosen transfers of H and of ligands, and the ways to volatile products. A step outside that list may be faster. A metal complex or silane that any of our cycles doses is taken only in the pose in which it lands, even where a step makes it on the face. Some have a form that is lower by 0.2 to about 2 eV, so such a step can be far too slow. A larger ligand breaks down only by the one or two routes that a rough search with the learned potential PET-MAD found easiest, and takes H in one order. That choice matters: for one Ru precursor, adding other cycles' carbon fragments cut the growth 7 to 600 times, and the precursor's own deposition thousands of times.", "rates": "Harmonic transition-state theory, on the adsorbates' own modes less a saddle's lowest, with those under 50 cm⁻¹ raised to that, and ideal gases with their full entropy. There's no tunnelling, and equivalent paths count once. Diffusion and a molecule's landing in its adsorbed state are assumed to have no barrier. An atom joins or leaves a solid, with no barrier, as a bare adatom. On a flat face a lone one usually lies well above the solid, so the last ligand may leave more easily at a real step or island. A metal atom can also do so with one of the face's O, as at a kink, and in a further run with one halogen. Either can give etching, which may or may not be real. Where DFT's layers of a compound film's own elements, or of Al or Zn, gather into islands, atoms also pass straight between those and the solids, which can speed etching as well as growth, though a step's values are a lone adatom's. Other atoms first have to leave theirs.", "simulation": "Our own mean-field rate equations, with 15 sites a nm² and nothing fitted to measurements, ran from the clean face for up to 100 cycles. Residues can go on building up for thousands, so even a growth that isn't marked as still changing may later fall, or stop. By-products never return, one with a metal, Si or B but no C or H leaves no faster than its vapour pressure in that functional allows (where it isn't also a reactant, and the calculated solids and 100 Pa of O2 can make it up; RPBE's is often many powers of ten above the others', and can give false etching), and the face keeps its structure. In a cycle, residues stay on top and block the face, and a solid that their chemical potentials favour is only noted. The precursor was also run by itself, on the steps that all its cycles on this face share, and once more with its metal's carbides, nitrides, oxides and phosphides free to grow and one atomic layer of the film within reach. Any carbon of its own can also become graphite, with no barrier, in a third such run, and in no other. In those three its own O, and its N except on a nitride, are crowded as its other fragments are. No other solid has a surface of its own, so the model can miss the growth of an oxide that ends a real window. The cycles ended sooner only where they repeated exactly, or were very slow to integrate. Any others are marked as still changing if their deposit varied by over 5% plus 0.005 atoms a nm² in the last 30, unless they swing. A swing's mean can depend on the time steps. Bare foreign adatoms that are under 1e-20 a site name no solid, unless the face also holds islands of them, or bare carbon chains.", "crowding": "A fragment's binding weakens as in DFT's layers of it, or of one with the same two or more atoms other than H, and steeply beyond the densest, which a small cell can make too sharp for a large ligand. Any other, and NH3, is raised by the layer's spreading pressure times its van der Waals footprint, and if it's volatile by at most its binding. Any attraction in DFT's layers is left out, unless single atoms gather into islands. A gas with a calculated vapour pressure counts as volatile above 1e-4 Pa, a sharp switch that can itself start or stop the growth. Only this cycle's own layers lend their curves, so another cycle on this face may crowd the same fragment differently. A molecule that may lie on top of the layer takes almost no room, so one that evaporates slowly can pile up past a layer. A metal complex's saddle is raised as its reactants are, and any other by the mean of its two sides. There are no hydrogen bonds between unlike species, so NH3 and H2O are hindered too much. In 5678 of our rev-vdW-DF2 calculations of a fragment or a saddle in a layer of another, made after this rule was chosen, the mean rise was 0.52 eV, and 0.80 eV by this rule, whose mean error was 0.50 eV (77% of the rises' mean size). 40% of those layers were of O, CO, Cl or F, and 75% on pure metals. A full layer can jam, since a step's products need their whole size in it, which can give a false lack of growth. Growth can be very sensitive to those sizes: making one residue 7% smaller cut one cycle's a hundredfold, and giving fragments that differ only in H their own sizes, in place of one, moved some onsets by over 200 K, in several functionals alike. The model also assumes that H crowds only H, that bare metal atoms crowd only each other, that a co-reactant's own O, N, halogen, Si, B, Al or Zn species crowd only each other (but for O beside a halide or oxide precursor), and that all the rest crowd each other. In DFT's layers those groups do crowd each other. The assumption stands in for a real layer's defects and for reactions on top of it, so the groups' amounts can add up to more than a real face holds. One further run has a single group. Where a layer was calculated in two cells, and its lone fragment binds more strongly in the wider one than in the narrower, that gain is left out, as is any smaller repulsion."}, "checks_against_measurements": ["This model missed our pass mark against published processes (70% of each outcome right, and temperatures within 50 K, better than guessing their median and 75% in order). So did an earlier version, whose cases guided its changes. It ran at its own doses, on flat faces, and is fitted to no case, but wasn't built blind to any. Growth counted, self-limited or not, at any temperature that the paper tried, unless one foreign solid stayed favoured. The figures are rev-vdW-DF2's. Its new cases are too few for a pass. Of 6 processes that grew the metal, it grew it in 3, but all of those are just old cases with one more dose. In 6 that grew an oxide or a nitride, it grew no metal, but nothing else either. For 7 precursors, its temperatures of decomposition were a mean 219 K from the published ones (42% of the absolute temperature; +162 K with its sign), or 120 K (23%; +40 K) if their carbon can become graphite, against 85 K for guessing their median. Many of the published ones are only upper bounds, and one is disputed. On the old cases, which are no test of the changes, it grew the metal in 19 of the 24 that did (RPBE in 4, and rev-vdW-DF2 in 2 if every adsorbate crowds every other), and wrongly in 3 of the 11 that didn't. It was off by 78 K (16%; +58 K) in 18 lowest reported temperatures of growth, against 47 K for guessing, and by 267 K (50%; +255 K) in 8 of decomposition, or 126 K (24%; +37 K) with graphite, against 86 K. Temperatures outside 50 to 650 °C count as those ends, and without graphite 9 of the 15 precursors didn't decompose below 650 °C. Most of the processes that grew the metal burn the ligands of Ru, Rh or Ir, and none confirms the model's growth from a chloride, or of a silicide or an aluminide.", "Against the tabulated enthalpies of 26 whole reactions of 12 precursors (halides, carbonyls and RuO₄), for each molecule of precursor, the mean absolute error was 1.57 eV (47% of the mean size) in rev-vdW-DF2, 1.59 (47%) in r²SCAN+rVV10, 1.94 (57%) in optB88-vdW and 1.76 (52%) in RPBE. Every one was too far uphill in every method, so the methods' spread doesn't show this error. VASP repeated three of them in all but RPBE, and was a further 0.05 to 0.36 eV uphill (2% to 13% of the error). In rev-vdW-DF2, 93 differences between them of over 0.3 eV (5.1 on average) were 15% off, and 95% had the right sign. So rev-vdW-DF2 missed our pass mark (0.5 eV and 15%). For 3 that burn two precursors' ligands, the mean absolute error was 5.53 eV (8.9% of the mean size) in rev-vdW-DF2, 4.46 (7.1%) in r²SCAN+rVV10, 5.67 (9.1%) in optB88-vdW and 4.88 (7.8%) in RPBE. So rev-vdW-DF2 missed our pass mark (the same).", "Against 15 barriers of small molecules on Ru, Rh, Ir and NiAl, derived from measurements (three are those of functionals that match molecular beams, one of them RPBE), the mean absolute error was 0.41 eV (46% of the mean size) in rev-vdW-DF2, 0.50 (55%) in r²SCAN+rVV10, 0.35 (39%) in optB88-vdW and 0.16 (18%) in RPBE. On average rev-vdW-DF2 put the 7 from the gas 0.56 eV (77%) too low, the 5 splittings on the surface 0.29 eV (31%) too low and the 3 recombinations 0.28 eV (22%) too high. In rev-vdW-DF2, 29 differences between them of over 0.2 eV (0.87 on average) were 58% off, and 86% had the right sign. So rev-vdW-DF2 missed our pass mark (0.2 eV and 25%, with differences under 50% off and 85% right in sign). RPBE met it. Trends between faces are barely tested. No measured case had a halogen, a precursor or a large ligand, or was on Mo or a silicide.", "Against 9 binding energies of H, O and small molecules on Ru, Rh and Ir, derived from measurements, the mean absolute error was 0.33 eV (29% of the mean size) in rev-vdW-DF2, 0.49 (43%) in r²SCAN+rVV10, 0.33 (29%) in optB88-vdW and 0.29 (25%) in RPBE. In rev-vdW-DF2, all of them were too strong. RPBE's error is mostly that of NH₃ and two alkanes, which it binds too weakly or not at all. In rev-vdW-DF2, 7 differences between them of over 0.2 eV (0.61 on average) were 25% off, and 100% had the right sign. So rev-vdW-DF2 missed our pass mark (0.2 eV and 25%, with differences under 50% off and 85% right in sign). Trends between faces are barely tested. No measured case had a halogen, a precursor or a large ligand, or was on Mo or a compound."], "this_network": {"fragments": 59, "steps": {"with a saddle": 91, "with no saddle on their lowest proposed path": 1, "with an estimated top": 1}, "layers": 13}, "how_steps_are_given": "Each functional's list is the reaction energy and the barrier (electronic, in eV), and log10 of the rate constant per second at 200, 300 and 400 °C. All are for the bare face, and count from reactants that lie apart, so crowding changes them. A rate is the constant times each reactant's coverage, and a landing's is for one site at its dose's pressure. The bonds and the prefactor are rev-vdW-DF2's, and the prefactor goes with the electronic barrier at 300 °C. The lists of fastest steps rank only scissions, chosen transfers and desorption, and not additions or most other reverse steps, which may be faster.", "cycle": {"simulation": "rev-vdW-DF2's at 375 °C", "outcome": "self-limited growth", "its last cycle's balance for each Rh atom, to two figures, without traces but with side reactions, which an endless supply of gas can make huge": "Rh(C2H4)2(acac)(g) + 41000 HCOOH(g) → Rh(s) + 1.1 C2H4(g) + 11000 CO2(g) + 31000 CO(g) + 11000 H2(g) + 31000 H2O(g)", "route": "One closed route along that cycle's net flows, for one unit of Rh. Others run beside it, so its net reaction needn't be the balance.", "net": {"reaction": "Rh(C2H4)2(acac)(g) + 14 HCOOH(g) → Rh(s) + 23 CO(g) + 29/2 H2(g) + 7 H2O(g)", "electronic energy, and free energy at 200, 300 and 400 °C with each gas at 1 bar, in eV": {"rev-vdW-DF2": [25.65, 1.64, -2.48, -6.6], "r²SCAN+rVV10": [27.93, 3.92, -0.2, -4.33], "optB88-vdW": [24.01, 0.0, -4.12, -8.25], "RPBE": [21.35, -2.66, -6.78, -10.91]}, "agreement": "The functionals agree on the sign at 300 °C, where they differ by up to 6.58 eV, or 194% of its mean size.", "by_other_methods": {"about": "Enthalpy at 298 K, partly from measurement. The gases and the solid's free atoms are in each method, in Gaussians, with rev-vdW-DF2's vibrations. The atoms condense by their elements' measured enthalpies of sublimation (CRC Handbook, 2000), and a compound forms from its elements in rev-vdW-DF2. It has no spin–orbit coupling, whose lowering of a heavy atom would put deposition further downhill. No rate or simulation uses it. Against the tabulated enthalpies of 12 reductions of gaseous halides and oxides by H₂, the mean absolute error was 0.46 eV (20% of the mean size) in ωB97M-V, 0.55 (23%) in ωB97M(2) and 0.35 (15%) in CCSD(T). So ωB97M-V missed our pass mark (0.5 eV and 15%). On the 26 reactions by which the slabs' methods were checked, the mean absolute error was 0.72 eV (21% of the mean size) in ωB97M-V, 0.85 (25%) in ωB97M(2) and 0.32 (9.4%) in CCSD(T). On the 3 that burn ligands, the mean absolute error was 1.68 eV (2.7% of the mean size) in ωB97M-V, 1.68 (2.7%) in ωB97M(2) and 0.32 (2.1%) in CCSD(T) (on the 1 that gave a value). No scored case had Rh or Ir.", "enthalpy_at_25_°C_eV": {"CCSD(T)": 12.96, "ωB97M-V": 14.62, "ωB97M(2)": 14.25}}}, "doses": [{"dose": "Rh(C2H4)2(acac)", "sum": "Rh(C2H4)2(acac)(g) → Rh(s) + 2 CO(g) + 15/2 H2(g) + 2 C2* + 3 C*", "steps": [{"step": "Rh(C2H4)2(acac)(g) → Rh(C2H4)2(acac)*", "rev-vdW-DF2": [-2.76, 0.0, 3.7, 3.7, 3.6], "r²SCAN+rVV10": [-3.37, 0.0, 3.7, 3.7, 3.6], "optB88-vdW": [-2.76, 0.0, 3.7, 3.7, 3.6], "RPBE": [-0.04, 0.0, -2.3, -2.4, -2.4]}, {"step": "Rh(C2H4)2(acac)* → Rh(C2H4)(acac)* + C2H4*", "note": "Its top is the highest of several saddles.", "rev-vdW-DF2": [-1.49, 10.5, 11.1, 11.5], "r²SCAN+rVV10": [-1.57, 0.37, 10.2, 10.8, 11.3], "optB88-vdW": [-1.4, 0.3, 10.8, 11.4, 11.7], "RPBE": [-1.4, 0.38, 10.0, 10.7, 11.1], "bonds_at_the_saddle": "Rh–C 3.06 Å", "log10_prefactor": 14.0}, {"step": "Rh(C2H4)(acac)* → Rh(C2H4)* + acac*", "rev-vdW-DF2": [-0.33, 0.31, 10.0, 10.5, 10.9], "r²SCAN+rVV10": [-0.29, 0.33, 9.8, 10.4, 10.8], "optB88-vdW": [0.32, 9.9, 10.5, 10.9], "RPBE": [-0.77, 0.16, 11.5, 11.8, 12.1], "bonds_at_the_saddle": "Rh–O 2.97 Å", "log10_prefactor": 13.3}, {"step": "acac* → CH3C(O)CHC(CH2)O* + H*", "rev-vdW-DF2": [-0.22, 0.56, 7.7, 8.5, 9.0], "r²SCAN+rVV10": [-0.31, 0.52, 8.1, 8.8, 9.3], "optB88-vdW": [-0.15, 0.68, 6.4, 7.4, 8.2], "RPBE": [0.04, 0.82, 4.9, 6.2, 7.1], "bonds_at_the_saddle": "C–H 1.45 Å", "log10_prefactor": 13.4}, {"step": "CH3C(O)CHC(CH2)O* → CH2C(O)CHC(CH2)O* + H*", "rev-vdW-DF2": [-0.23, 0.53, 8.3, 9.0, 9.6], "r²SCAN+rVV10": [-0.37, 0.48, 8.8, 9.4, 9.9], "optB88-vdW": [-0.19, 0.59, 7.7, 8.5, 9.2], "RPBE": [0.18, 0.84, 5.0, 6.4, 7.3], "bonds_at_the_saddle": "C–H 1.42 Å", "log10_prefactor": 13.7}, {"step": "CH2C(O)CHC(CH2)O* → CH2C(O)CHC(CH)O* + H*", "rev-vdW-DF2": [-0.08, 0.58, 8.1, 9.0, 9.6], "r²SCAN+rVV10": [-0.18, 0.55, 8.4, 9.3, 9.8], "optB88-vdW": [0.03, 0.69, 6.9, 8.0, 8.8], "RPBE": [0.11, 0.78, 6.0, 7.3, 8.1], "bonds_at_the_saddle": "C–H 1.61 Å", "log10_prefactor": 14.1}, {"step": "CH2C(O)CHC(CH)O* → CH2C(O)CHC(C)O* + H*", "rev-vdW-DF2": [-0.25, 0.59, 8.3, 9.2, 9.8], "r²SCAN+rVV10": [-0.29, 0.62, 8.0, 9.0, 9.6], "optB88-vdW": [-0.18, 0.69, 7.2, 8.3, 9.1], "RPBE": [-0.32, 0.57, 8.6, 9.4, 10.0], "bonds_at_the_saddle": "C–H 1.46 Å", "log10_prefactor": 14.4}, {"step": "CH2C(O)CHC(C)O* → CHC(O)CHC(C)O* + H*", "rev-vdW-DF2": [0.17, 0.86, 5.3, 6.6, 7.6], "r²SCAN+rVV10": [0.09, 0.85, 5.4, 6.7, 7.7], "optB88-vdW": [0.29, 0.99, 4.0, 5.6, 6.7], "RPBE": [0.39, 1.09, 2.9, 4.7, 6.0], "bonds_at_the_saddle": "C–H 1.61 Å", "log10_prefactor": 14.2}, {"step": "CHC(O)CHC(C)O* → CC(O)CHC(C)O* + H*", "rev-vdW-DF2": [-0.59, 0.54, 9.0, 9.8, 10.4], "r²SCAN+rVV10": [-0.66, 0.52, 9.1, 9.9, 10.4], "optB88-vdW": [-0.49, 0.62, 8.1, 9.0, 9.7], "RPBE": [-0.63, 0.51, 9.3, 10.0, 10.6], "bonds_at_the_saddle": "C–H 1.53 Å", "log10_prefactor": 14.5}, {"step": "CC(O)CHC(C)O* → CHC(C)O* + CCO*", "rev-vdW-DF2": [0.15, 1.38, 0.2, 2.7, 4.5], "r²SCAN+rVV10": [0.2, 1.6, -2.2, 0.8, 2.8], "optB88-vdW": [0.11, 1.29, 1.1, 3.5, 5.1], "RPBE": [-0.28, 1.0, 4.3, 6.1, 7.3], "bonds_at_the_saddle": "C–C 1.95 Å", "log10_prefactor": 14.8}, {"step": "CHC(C)O* → CCO* + CH*", "rev-vdW-DF2": [-0.44, 0.91, 4.3, 5.9, 7.1], "r²SCAN+rVV10": [-0.55, 0.96, 3.8, 5.5, 6.7], "optB88-vdW": [-0.31, 1.03, 3.0, 4.9, 6.2], "RPBE": [-0.28, 1.11, 2.2, 4.2, 5.6], "bonds_at_the_saddle": "C–C 1.88 Å", "log10_prefactor": 13.9}, {"step": "Rh(C2H4)* → Rh* + C2H4*", "rev-vdW-DF2": [-0.04, 0.5, 7.5, 8.4, 9.0], "r²SCAN+rVV10": [-0.1, 0.49, 7.6, 8.5, 9.0], "optB88-vdW": [-0.01, 0.52, 7.3, 8.2, 8.8], "RPBE": [0.11, 0.75, 4.9, 6.2, 7.1], "bonds_at_the_saddle": "Rh–C 3.67 Å", "log10_prefactor": 12.8}, {"step": "C2H4* → CH2CH* + H*", "times": "2", "rev-vdW-DF2": [0.0, 0.44, 9.3, 9.9, 10.3], "r²SCAN+rVV10": [-0.04, 0.44, 9.2, 9.8, 10.3], "optB88-vdW": [0.01, 0.47, 8.9, 9.6, 10.1], "RPBE": [0.04, 0.48, 8.8, 9.5, 10.0], "bonds_at_the_saddle": "C–H 1.66 Å", "log10_prefactor": 13.7}, {"step": "CH2CH* → CH2C* + H*", "times": "2", "rev-vdW-DF2": [-0.41, 0.3, 11.5, 11.7, 11.9], "r²SCAN+rVV10": [-0.56, 0.19, 12.7, 12.7, 12.8], "optB88-vdW": [-0.27, 0.48, 9.6, 10.2, 10.6], "RPBE": [-0.1, 0.64, 7.9, 8.8, 9.4], "bonds_at_the_saddle": "C–H 1.49 Å", "log10_prefactor": 14.4}, {"step": "CCO* → CO* + C*", "times": "2", "rev-vdW-DF2": [-0.96, 0.45, 8.7, 9.5, 10.1], "r²SCAN+rVV10": [-1.08, 0.47, 8.5, 9.4, 10.0], "optB88-vdW": [-0.93, 0.45, 8.7, 9.5, 10.1], "RPBE": [-1.0, 0.44, 8.8, 9.6, 10.2], "bonds_at_the_saddle": "C–C 1.90 Å", "log10_prefactor": 13.5}, {"step": "CH2C* → CHC* + H*", "times": "2", "rev-vdW-DF2": [-0.51, 0.27, 10.9, 11.2, 11.5], "r²SCAN+rVV10": [-0.59, 0.26, 11.0, 11.3, 11.5], "optB88-vdW": [-0.46, 0.33, 10.2, 10.6, 11.0], "RPBE": [-0.46, 0.31, 10.4, 10.8, 11.1], "bonds_at_the_saddle": "C–H 1.56 Å", "log10_prefactor": 13.6}, {"step": "CHC* → C2* + H*", "times": "2", "rev-vdW-DF2": [0.39, 1.05, 3.4, 5.1, 6.4], "r²SCAN+rVV10": [0.32, 1.05, 3.4, 5.2, 6.4], "optB88-vdW": [0.44, 1.11, 2.7, 4.6, 5.9], "RPBE": [0.48, 1.13, 2.5, 4.5, 5.8], "bonds_at_the_saddle": "C–H 1.56 Å", "log10_prefactor": 14.4}, {"step": "CO* → CO(g)", "times": "2", "rev-vdW-DF2": [2.17, 2.17, -6.7, -2.8, -0.1], "r²SCAN+rVV10": [2.37, 2.37, -8.8, -4.5, -1.6], "optB88-vdW": [2.11, 2.11, -6.1, -2.3, 0.3], "RPBE": [1.76, 1.76, -2.3, 0.9, 3.0], "log10_prefactor": 16.3}, {"step": "CH* → C* + H*", "rev-vdW-DF2": [-0.16, 0.72, 6.8, 7.9, 8.7], "r²SCAN+rVV10": [-0.24, 0.72, 6.8, 7.9, 8.7], "optB88-vdW": [-0.09, 0.81, 5.8, 7.1, 8.0], "RPBE": [-0.11, 0.77, 6.2, 7.5, 8.3], "bonds_at_the_saddle": "C–H 1.37 Å", "log10_prefactor": 14.2}, {"step": "2 H* → H2*, with no saddle by assumption", "times": "15/2", "note": "Many starts of H2* fell apart as they relaxed on the learned potential PET-MAD, so the simulation lets it split and rejoin with no saddle, beside any path that has one. DFT didn't test that.", "reaction_energy_eV": {"rev-vdW-DF2": 0.54, "r²SCAN+rVV10": 0.6, "optB88-vdW": 0.52, "RPBE": 0.48}}, {"step": "H2* → H2(g)", "times": "15/2", "rev-vdW-DF2": [0.59, 0.59, 8.3, 9.3, 10.0], "r²SCAN+rVV10": [0.75, 0.75, 6.5, 7.8, 8.7], "optB88-vdW": [0.52, 0.52, 9.0, 9.8, 10.4], "RPBE": [0.38, 0.38, 10.5, 11.1, 11.5], "log10_prefactor": 14.4}, {"step": "Rh* → Rh(s)", "reaction_energy_eV": {"rev-vdW-DF2": -0.4, "r²SCAN+rVV10": -0.39, "optB88-vdW": -0.38}}]}, {"dose": "HCOOH", "sum": "14 HCOOH(g) + 2 C2* + 3 C* → 21 CO(g) + 7 H2(g) + 7 H2O(g)", "steps": [{"step": "HCOOH(g) → HCOOH*", "times": "14", "rev-vdW-DF2": [-1.0, 0.0, 5.1, 5.0, 5.0], "r²SCAN+rVV10": [-1.19, 0.0, 5.1, 5.0, 5.0], "optB88-vdW": [-1.03, 0.0, 5.1, 5.0, 5.0], "RPBE": [-0.38, 0.0, 5.1, 4.9, 4.6]}, {"step": "HCOOH* → COOH* + H*", "times": "14", "rev-vdW-DF2": [-0.56, 0.16, 11.6, 11.7, 11.8], "r²SCAN+rVV10": [-0.69, 0.08, 12.4, 12.3, 12.3], "optB88-vdW": [-0.51, 0.23, 10.8, 11.0, 11.2], "RPBE": [-0.49, 0.25, 10.6, 10.9, 11.1], "bonds_at_the_saddle": "C–H 1.37 Å", "log10_prefactor": 13.1}, {"step": "COOH* → CO* + OH*", "times": "14", "rev-vdW-DF2": [-0.97, 0.51, 8.6, 9.5, 10.2], "r²SCAN+rVV10": [-1.05, 0.56, 8.1, 9.1, 9.8], "optB88-vdW": [-0.99, 0.46, 9.1, 9.9, 10.5], "RPBE": [-0.92, 0.47, 9.0, 9.9, 10.4], "bonds_at_the_saddle": "C–O 1.74 Å", "log10_prefactor": 14.0}, {"step": "2 OH* → H2O* + O*", "times": "7", "rev-vdW-DF2": [0.6, 0.68, 6.3, 7.4, 8.1], "r²SCAN+rVV10": [0.72, 0.75, 5.6, 6.7, 7.6], "optB88-vdW": [0.62, 0.68, 6.3, 7.3, 8.1], "RPBE": [0.54, 0.8, 5.0, 6.3, 7.2], "bonds_at_the_saddle": "O–H 1.30 Å, H–O 1.16 Å", "log10_prefactor": 13.3}, {"step": "C2* + O* → CCO*", "times": "2", "rev-vdW-DF2": [-0.06, 1.77, -6.2, -2.9, -0.6], "r²SCAN+rVV10": [0.02, 1.87, -7.2, -3.8, -1.3], "optB88-vdW": [-0.08, 1.73, -5.8, -2.6, -0.3], "RPBE": [-0.25, 1.9, -7.6, -4.1, -1.6], "bonds_at_the_saddle": "C–O 2.06 Å", "log10_prefactor": 12.7}, {"step": "CCO* → CO* + C*", "times": "2", "values": "as above"}, {"step": "H2O* → H2O(g)", "times": "7", "rev-vdW-DF2": [0.65, 0.65, 8.3, 9.4, 10.0], "r²SCAN+rVV10": [0.8, 0.8, 6.8, 8.1, 8.9], "optB88-vdW": [0.65, 0.65, 8.3, 9.3, 10.0], "RPBE": [0.23, 0.23, 12.8, 13.0, 13.1], "log10_prefactor": 15.1}, {"step": "C* + O* → CO*", "times": "5", "rev-vdW-DF2": [-0.45, 1.25, -0.7, 1.6, 3.3], "r²SCAN+rVV10": [1.33, -1.5, 1.0, 2.7], "optB88-vdW": [-0.59, 1.19, 0.0, 2.2, 3.7], "RPBE": [-0.75, 1.32, -1.4, 1.0, 2.8], "bonds_at_the_saddle": "C–O 2.04 Å", "log10_prefactor": 12.7}, {"step": "CO* → CO(g)", "times": "21", "values": "as above"}, {"step": "2 H* → H2*, with no saddle by assumption", "times": "7", "values": "as above"}, {"step": "H2* → H2(g)", "times": "7", "values": "as above"}]}]}, "competing_reactions": {"fastest_steps_of_each_reactant_and_ligand": {"Rh(C2H4)2(acac)*": [{"step": "Rh(C2H4)2(acac)* → Rh(C2H4)(acac)* + C2H4*", "values": "as above"}, {"step": "Rh(C2H4)2(acac)* → Rh(C2H4)2* + acac*", "rev-vdW-DF2": [-1.41, 0.44, 9.8, 10.7, 11.2], "r²SCAN+rVV10": [-1.46, 0.53, 8.9, 9.9, 10.6], "optB88-vdW": [-1.34, 0.37, 10.5, 11.3, 11.8], "RPBE": [-1.57, 0.17, 12.6, 13.0, 13.1], "bonds_at_the_saddle": "Rh–O 2.71 Å", "log10_prefactor": 14.5}, {"step": "Rh(C2H4)2(acac)* → Rh(CH3C(O)CHC(CH2)O)(C2H4)2* + H*", "rev-vdW-DF2": [-1.35, 9.8, 10.3, 10.6], "r²SCAN+rVV10": [-1.52, 0.31, 10.2, 10.6, 10.8], "optB88-vdW": [-1.19, 0.42, 9.0, 9.6, 10.0], "RPBE": [-0.92, 0.48, 8.4, 9.1, 9.6], "bonds_at_the_saddle": "C–H 1.45 Å", "log10_prefactor": 13.3}, {"step": "Rh(C2H4)2(acac)* → Rh(C2H4)2(acac)(g)", "rev-vdW-DF2": [2.76, 2.76, -10.0, -4.9, -1.3], "r²SCAN+rVV10": [3.37, 3.37, -16.5, -10.2, -5.9], "optB88-vdW": [2.76, 2.76, -10.0, -4.9, -1.3], "RPBE": [0.04, 0.04, 13.0, 13.1, 13.1], "log10_prefactor": 19.4}], "HCOOH*": [{"step": "HCOOH* → COOH* + H*", "values": "as above"}, {"step": "HCOOH* → HCOO* + H*", "rev-vdW-DF2": [-0.83, 0.37, 10.5, 10.9, 11.1], "r²SCAN+rVV10": [-0.97, 0.32, 11.0, 11.3, 11.5], "optB88-vdW": [-0.83, 0.38, 10.4, 10.8, 11.1], "RPBE": [-0.75, 0.57, 8.4, 9.1, 9.7], "bonds_at_the_saddle": "O–H 1.40 Å", "log10_prefactor": 14.1}, {"step": "acac* + HCOOH* → Hacac* + HCOO*", "rev-vdW-DF2": [-0.58, 0.13, 9.9, 10.1, 10.3], "r²SCAN+rVV10": [-0.63, 0.1, 10.2, 10.4, 10.5], "optB88-vdW": [-0.56, 0.12, 10.0, 10.2, 10.4], "RPBE": [-0.53, 0.31, 8.0, 8.5, 8.9], "bonds_at_the_saddle": "O–H 1.51 Å, O–H 1.05 Å", "log10_prefactor": 11.3}, {"step": "HCOOH* → HCOOH(g)", "rev-vdW-DF2": [1.0, 1.0, 6.0, 7.8, 8.9], "r²SCAN+rVV10": [1.19, 1.19, 3.9, 6.0, 7.5], "optB88-vdW": [1.03, 1.03, 5.7, 7.5, 8.7], "RPBE": [0.38, 0.38, 12.6, 13.1, 13.1], "log10_prefactor": 16.5}], "C2H4*": [{"step": "C2H4* → CH2CH* + H*", "values": "as above"}, {"step": "C2H4* → 2 CH2*", "rev-vdW-DF2": [0.31, 1.12, 1.7, 3.7, 5.1], "r²SCAN+rVV10": [0.3, 1.17, 1.1, 3.2, 4.7], "optB88-vdW": [0.29, 1.12, 1.6, 3.6, 5.1], "RPBE": [0.28, 1.11, 1.8, 3.8, 5.2], "bonds_at_the_saddle": "C–C 1.97 Å", "log10_prefactor": 13.5}, {"step": "C2H4* → C2H4(g)", "rev-vdW-DF2": [1.63, 1.63, -0.6, 2.3, 4.4], "r²SCAN+rVV10": [1.88, 1.88, -3.2, 0.2, 2.5], "optB88-vdW": [1.56, 1.56, 0.1, 2.9, 4.8], "RPBE": [0.93, 0.93, 6.9, 8.5, 9.6], "log10_prefactor": 16.6}], "acac*": [{"step": "acac* + HCOOH* → Hacac* + HCOO*", "values": "as above"}, {"step": "acac* → CH3C(O)CHC(CH2)O* + H*", "values": "as above"}]}, "the_precursor_alone": {"about": "One dose and purge of the precursor on the clean face at 400 °C, in rev-vdW-DF2's simulation.", "gases_given_off_less_taken_up_per_nm2": {"H2(g)": 12, "CO(g)": 4.5, "C2H4(g)": 2.4, "Rh(C2H4)2(acac)(g)": -2.2}, "left_on_each_nm2": {"C*": 3.6, "C2*": 3.6}, "one_of_its_routes": "Rh(C2H4)2(acac)(g) → Rh(s) + 2 C2H4(g) + 2 CO(g) + 7/2 H2(g) + 3 C*", "steps": [{"step": "Rh(C2H4)2(acac)(g) → Rh(C2H4)2(acac)*", "values": "as above"}, {"step": "Rh(C2H4)2(acac)* → Rh(C2H4)(acac)* + C2H4*", "values": "as above"}, {"step": "Rh(C2H4)(acac)* → Rh(C2H4)* + acac*", "values": "as above"}, {"step": "acac* → CH3C(O)CHC(CH2)O* + H*", "values": "as above"}, {"step": "CH3C(O)CHC(CH2)O* → CH2C(O)CHC(CH2)O* + H*", "values": "as above"}, {"step": "CH2C(O)CHC(CH2)O* → CH2C(O)CHC(CH)O* + H*", "values": "as above"}, {"step": "CH2C(O)CHC(CH)O* → CH2C(O)CHC(C)O* + H*", "values": "as above"}, {"step": "CH2C(O)CHC(C)O* → CHC(O)CHC(C)O* + H*", "values": "as above"}, {"step": "CHC(O)CHC(C)O* → CC(O)CHC(C)O* + H*", "values": "as above"}, {"step": "CC(O)CHC(C)O* → CHC(C)O* + CCO*", "values": "as above"}, {"step": "CHC(C)O* → CCO* + CH*", "values": "as above"}, {"step": "Rh(C2H4)* → Rh* + C2H4*", "values": "as above"}, {"step": "C2H4* → C2H4(g)", "times": "2", "values": "as above"}, {"step": "CCO* → CO* + C*", "times": "2", "values": "as above"}, {"step": "CO* → CO(g)", "times": "2", "values": "as above"}, {"step": "CH* → C* + H*", "values": "as above"}, {"step": "2 H* → H2*, with no saddle by assumption", "times": "7/2", "values": "as above"}, {"step": "H2* → H2(g)", "times": "7/2", "values": "as above"}, {"step": "Rh* → Rh(s)", "values": "as above"}]}, "by_thermodynamics": {"about": "Each reactant's most favourable overall reaction by itself or with the film, whatever its rate, among the calculated solids and this network's gases, by rev-vdW-DF2's free energy at 300 °C.", "Rh(C2H4)2(acac)": {"reaction": "Rh(C2H4)2(acac)(g) → Rh(s) + 17/4 C(s) + CO2(g) + 15/4 CH4(g)", "electronic energy, and free energy at 200, 300 and 400 °C with each gas at 1 bar, in eV": {"rev-vdW-DF2": [-3.92, -6.36, -6.82, -7.26], "r²SCAN+rVV10": [-3.89, -6.33, -6.79, -7.23], "optB88-vdW": [-3.87, -6.32, -6.78, -7.22], "RPBE": [-3.81, -6.25, -6.71, -7.15]}, "agreement": "The functionals agree on the sign at 300 °C, where they differ by up to 0.11 eV, or 2% of its mean size."}, "HCOOH": {"reaction": "HCOOH(g) → 3/4 CO2(g) + 1/4 CH4(g) + 1/2 H2O(g)", "electronic energy, and free energy at 200, 300 and 400 °C with each gas at 1 bar, in eV": {"rev-vdW-DF2": [-0.48, -0.78, -0.84, -0.9], "r²SCAN+rVV10": [-0.51, -0.81, -0.87, -0.93], "optB88-vdW": [-0.5, -0.8, -0.86, -0.92], "RPBE": [-0.62, -0.92, -0.98, -1.04]}, "agreement": "The functionals agree on the sign at 300 °C, where they differ by up to 0.14 eV, or 16% of its mean size."}}, "decomposition_in_the_gas": {"method": "Single points in Gaussian bases in our DFT code, on PBE0-D3(BJ) structures, for the single steps that a search with the learned potential OrbMol-v2 found likeliest. Saddles have transition-state theory's rates, and bonds that break without one a ceiling, from rejoining at every collision. The rates are for 10 Pa of the vapour in 100 Pa of N2, and are forward ones alone, so less is lost where the products rejoin. Surfaces, chains and routes of several steps aren't counted, and can be far faster. Against 5 measured rates of silanes' and aluminium alkyls' eliminations at high pressure, the rates were off by a mean factor of 18.1 in ωB97M-V, 19.8 in PBE0-D3(BJ) and 86.0 in r²SCAN-D4. As free-energy barriers, in ωB97M-V, 8 differences between them of over 0.2 eV (0.68 on average) were 29% off, and 100% had the right sign. So ωB97M-V missed our pass mark (tenfold, with differences under 50% off and 85% right in sign). No transition metal's rate was checked, nor the slowing at low pressure. These rates aren't in the simulation.", "Rh(C2H4)2(acac)": {"fastest_at_400_°C": "Rh(C2H4)2(acac) → Rh(C2H4)(acac) + C2H4", "log10 of a ceiling on the calculated channels' forward rate per second at 200, 300 and 400 °C": {"ωB97M-V": [1.4, 4.4, 6.1], "PBE0-D3(BJ)": [0.0, 3.3, 5.5], "r²SCAN-D4": [-1.6, 2.0, 4.5], "ωB97M(2)": [-1.4, 2.2, 4.6], "CCSD(T)": [-1.0, 2.5, 4.9]}}, "HCOOH": {"fastest_at_400_°C": "HCOOH → H2O + CO", "log10 of the calculated channels' forward rate per second at 200, 300 and 400 °C": {"ωB97M-V": [-18.4, -13.1, -9.4], "PBE0-D3(BJ)": [-18.0, -12.8, -9.1], "r²SCAN-D4": [-16.7, -11.7, -8.2], "ωB97M(2)": [-18.3, -13.0, -9.3], "CCSD(T)": [-18.4, -13.1, -9.3]}}}}, "simulated_growth": {"about": "Simulated every 25 °C. Growth is the metal's atoms a nm² in the last cycle, and counts from 0.15. It's unlimited, as in chemical vapour deposition, if it's over 30 or if a dose of the precursor by itself still deposits over a quarter as much after 200 to 1,900 s of it, on the shared steps, which lack any traps or routes that this cycle's add. That deposit may then still be changing, by tenfold or more. What one reactant deposits otherwise is named at about that share, and etching is a net loss of the metal. Such rates assume an endless supply of gas. Self-limited growth needn't be saturated, since the cycle may clear the residues that stop a reactant by itself. A window is where growth is self-limited, the metal's share of the deposit is within 9 at.% of the film's, the precursor doesn't go on depositing with its residues, and no foreign solid is named. One is named only if it's favoured at the end of every dose (in unlimited growth, of the precursor's), among the elements and the incomplete set of compounds, nearly all binary, that were calculated. The face also has to hold over one atom a nm² of each of its foreign elements, even if only in whole ligands, so a solid may be favoured within a window too. Of several, the one that gains most for each of its atoms is named, though another may be more stable. All four functionals put every checked deposition from a halide, a carbonyl or RuO4 too far uphill, by about half of its enthalpy's mean size, so a lack of growth, or etching, may be false even where they agree.", "doubt": "In the model all sites are alike, and each fragment and top has the best place that was found, so on this face every site can act as the step's edge, and the terraces have no paths of their own. The precursor's carbon has no sink in the model's main runs, so any that stays shuts the face, and limits the growth by assumption. A lack of deposition by the precursor alone, or a window's upper end, is therefore no sign that it's stable. In the other limit, if its carbon can also become graphite with no barrier, which may be too easy, the precursor alone first goes on depositing at 150 °C in rev-vdW-DF2. Only bare C atoms and chains become graphite, so any other fragments can jam the face, and delay that by over 100 K.", "rev-vdW-DF2": {"outcomes": {"50 to 125 °C": "no growth of Rh, with solid C favoured", "150 to 300 °C": "self-limited growth, with solid C favoured", "325 to 650 °C": "self-limited growth"}, "°C": [100, 150, 200, 250, 300, 350, 400], "Rh in a cycle": [0, 0.25, 0.86, 1.9, 2.6, 2.4, 2.2], "Rh from the precursor alone, with no sink for its carbon": [0, 0, 0, 0, 0, 0, 0], "Rh from the precursor alone, if its residues can form solids, and its carbon graphite, with no barrier": [0.02, 0.49, 5.5, 60, 500, 3200, 15000], "still_changing_in_the_last_cycle": "175 °C", "C left in broken ligands by its first dose": [13, 12, 10, 10, 10, 11, 11], "at_125_°C_where_the_cycles_give_no_growth": {"left_on_each_nm2": {"CO*": 6.3, "CHC*": 1.7, "O*": 1.5, "C*": 0.17}, "most_limiting_step": "CO* → CO(g), in the dose and purge of HCOOH. Its barrier on the bare face is 2.17 eV. Made ten times faster both ways, it raises the growth a few cycles later from 0.056 to 0.21, the most of 27 tried that pile up no residue. Over the last 20 of 200 more cycles the mean growth is 0.2 with that haste, and 0.056 without."}}, "r²SCAN+rVV10": {"outcomes": {"50 to 150 °C": "no growth of Rh, with solid C favoured", "175 to 325 °C": "self-limited growth, with solid C favoured", "350 to 650 °C": "self-limited growth"}, "°C": [100, 150, 200, 250, 300, 350, 400], "Rh in a cycle": [0, 0.048, 0.56, 0.84, 2.4, 2.6, 1.9], "Rh from the precursor alone, with no sink for its carbon": [0, 0, 0, 0, 0, 0, 0], "Rh from the precursor alone, if its residues can form solids, and its carbon graphite, with no barrier": [0.0057, 0.1, 1.7, 19, 160, 1000, 5000], "still_changing_in_the_last_cycle": "200 °C", "C left in broken ligands by its first dose": [14, 14, 11, 10, 11, 11, 11], "at_150_°C_where_the_cycles_give_no_growth": {"left_on_each_nm2": {"CO*": 7.3, "H*": 3.4, "CHC*": 1.0, "O*": 0.94}, "most_limiting_step": "CO* → CO(g), in the dose and purge of HCOOH. Its barrier on the bare face is 2.37 eV. Made ten times faster both ways, it raises the growth a few cycles later from 0.048 to 0.23, the most of 24 tried that pile up no residue. Over the last 20 of 200 more cycles the mean growth is 0.21 with that haste, and 0.048 without."}}, "optB88-vdW": {"outcomes": {"50 to 125 °C": "no growth of Rh, with solid C favoured", "150 to 300 °C": "self-limited growth, with solid C favoured", "325 to 650 °C": "self-limited growth"}, "°C": [100, 150, 200, 250, 300, 350, 400], "Rh in a cycle": [0.0083, 0.53, 1.5, 2.0, 2.7, 2.4, 2.4], "Rh from the precursor alone, with no sink for its carbon": [0, 0, 0, 0, 0, 0, 0], "Rh from the precursor alone, if its residues can form solids, and its carbon graphite, with no barrier": [0.019, 1.2, 11, 140, 1200, 7000, 31000], "still_changing_in_the_last_cycle": "175 °C", "C left in broken ligands by its first dose": [13, 13, 11, 11, 11, 11, 11], "at_125_°C_where_the_cycles_give_no_growth": {"left_on_each_nm2": {"CHC(C)O*": 2.7, "CHC*": 1.9, "O*": 1.8, "CO*": 1.8}, "most_limiting_step": "CO* → CO(g), in the dose and purge of HCOOH. Its barrier on the bare face is 2.11 eV. Made ten times faster both ways, it raises the growth a few cycles later from 0.075 to 0.18, the most of 24 tried that pile up no residue. Over the last 20 of 200 more cycles the mean growth is 0.15 with that haste, and 0.075 without."}}, "RPBE": {"outcomes": {"50 to 125 °C": "no growth of Rh, with solid C favoured", "150 to 650 °C": "no growth of Rh"}, "°C": [100, 150, 200, 250, 300, 350, 400], "Rh in a cycle": [0.0068, 0.0099, 0.013, 0.042, 0.058, 0.064, 0.067], "Rh from the precursor alone, with no sink for its carbon": [0.0068, 0.0099, 0.013, 0.018, 0, 0, 0], "Rh from the precursor alone, if its residues can form solids, and its carbon graphite, with no barrier": [0.0068, 0.0099, 0.013, 0.018, 0.021, 0.025, 0.028], "C left in broken ligands by its first dose": [0.27, 0.32, 0.37, 0.35, 0.36, 0.35], "at_400_°C_where_the_cycles_give_no_growth": {"left_on_each_nm2": {"O*": 4.7, "Rh*": 0.079}, "most_limiting_step": "Rh(C2H4)2(acac)* → Rh(C2H4)2* + acac*, in the dose and purge of Rh(C2H4)2(acac). Its barrier on the bare face is 0.17 eV. Made ten times faster both ways, it raises the growth a few cycles later from 0.067 to 0.12, the most of 38 tried that pile up no residue. Over the last 20 of 200 more cycles the mean growth is 0.12 with that haste, and 0.067 without."}}, "rev-vdW-DF2, if every adsorbate crowds every other": {"50 to 125 °C": "no growth of Rh, with solid C favoured", "150 to 275 °C": "self-limited growth, with solid C favoured", "300 to 650 °C": "self-limited growth"}}, "one_simulated_cycle": {"about": "Cycle 3 of rev-vdW-DF2's simulation at 375 °C, on each nm². Only the largest amounts are given.", "doses": [{"dose": "Rh(C2H4)2(acac)", "gases_given_off_less_taken_up": {"H2(g)": 12, "CO(g)": 4.9, "C2H4(g)": 2.5, "Rh(C2H4)2(acac)(g)": -2.2}, "left_after_its_purge": {"C*": 3.7, "C2*": 3.5}}, {"dose": "HCOOH", "gases_given_off_less_taken_up": {"HCOOH(g)": -90000, "CO(g)": 67000, "H2O(g)": 67000, "H2(g)": 23000, "CO2(g)": 23000}, "left_after_its_purge": {"CO*": 0.54, "C*": 0.35}}]}, "simulated_window_up_to_400_°C": {"rev-vdW-DF2": "325 to 400 °C", "r²SCAN+rVV10": "350 to 400 °C", "optB88-vdW": "325 to 400 °C", "RPBE": "none", "agreement": "The functionals disagree on whether there is one.", "rev-vdW-DF2, if every adsorbate crowds every other": "300 to 400 °C", "what the precursor's own deposition leaves of each window if its carbon can also become graphite with no barrier": {"rev-vdW-DF2": "none", "r²SCAN+rVV10": "none", "optB88-vdW": "none"}, "caveat": "Within rev-vdW-DF2's window, a long dose of the precursor by itself favours solid C. It might go on decomposing on that solid, which the model can't show, so a real window may end far lower.", "solids_within_a_cycle": "At 375 °C rev-vdW-DF2 favours solid C after Rh(C2H4)2(acac), by 0.84 eV an atom. The model keeps such atoms on top, for another dose to remove, so a real film may be less pure, or that solid.", "self-limited growth, without the window's other conditions": {"rev-vdW-DF2": "150 to 400 °C", "r²SCAN+rVV10": "175 to 400 °C", "optB88-vdW": "150 to 400 °C", "RPBE": "none"}}}